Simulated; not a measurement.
{"formula": "BaSrCu2S2F2", "space_group": "P4mm", "property": "refractive index and optical absorption", "method": {"name": "r²SCAN by independent particles, moved to HSE06's gap, without excitons, local fields, phonons or spin–orbit coupling", "program": "dft", "known_error": "In our tests on 54 crystals with direct gaps over 1.2 eV, it missed the refractive index measured below the gap by 3% on average, while Abbe numbers were about a quarter too high, and absorption near the edge was often only half the measured."}, "notes": ["The onsets share the error of HSE06's gap. In our tests on 80 compounds of Cu or Ag, HSE06 missed the measured gap by 0.35 eV on average, and was usually too narrow.", "The remaining notes are on the crystal's structure and ground state.", "r²SCAN puts Cu's and Ag's filled d levels too high, so such a compound's gap is typically 0.6 to 1.1 eV too narrow, and can close."], "structure": {"cell": {"a": 4.012, "c": 8.879}, "sites": [["Ba", "1a", 0, 0, 0], ["Sr", "1b", 0.5, 0.5, 0.3485], ["Cu", "2c", 0.5, 0, 0.6664], ["S", "1a", 0, 0, 0.5169], ["S", "1b", 0.5, 0.5, 0.8195], ["F", "2c", 0.5, 0, 0.1887]], "relaxed_in": "r²SCAN", "starting_structure": "a calculated one from the Open Quantum Materials Database"}, "values": {"refractive_index_at_long_wavelengths": 2.22, "electronic_permittivity": 4.91, "refractive_index_at_589_nm": 2.33, "refractive_index_at_589_nm_by_polarisation": {"across c": 2.38, "along c": 2.21}, "birefringence_at_long_wavelengths": 0.123, "birefringence_at_589_nm": 0.169, "abbe_number": 13, "onset_of_direct_absorption_at_1_per_μm_eV": 2.94, "onset_above_band_gap_eV": 0.04, "onset_of_direct_absorption_at_10_per_μm_eV": 3.82, "direct_absorption_at_589_nm_per_μm": 0, "efficiency_of_an_ideal_solar_cell_0.5_μm_thick_by_direct_absorption_percent": 5.3}, "ground_state": {"method": "r²SCAN", "program": "dft", "energy_above_hull_meV_per_atom": 8, "magnetic_order": "none"}, "notes_on_the_results": {"notes": ["Every transition is moved up by 0.87 eV, which makes the least direct gap 2.90 eV, as in HSE06. That is also its band gap.", "The transition across r²SCAN's least direct gap, at Γ, is weak: its Kane energy 2|p|²/m is 0.27 eV, as a mean over polarisations (0.41 across c and 0.00 along c). That is summed over the 2 transitions within about 0.03 eV of the lowest. The first transition at that point whose mean Kane energy is 1 eV or more lies 0.07 eV higher.", "Some polarisation reaches 1 per μm at 2.93 eV, and at 3.57 eV all of them do, a spread of 0.64 eV. By axis, it is first reached at 2.93 eV across c and 3.57 eV along c.", "Up to 10 eV, the mean ε₂, smoothed by 0.1 eV, has peaks of 5.3 at 4.8 eV, 5.1 at 6.1 eV, 8.6 at 8.0 eV and 5.1 at 9.6 eV.", "Sunlight (AM1.5G) offers 2.5 mA/cm² above the band gap of 2.90 eV, of which a film 500 nm thick on a mirror, with no reflection at its front, absorbs 2.2. With only the radiative loss of a perfect absorber with that gap, a film's efficiency would be 5.3%."]}, "run_times": {"this_property": ["HSE06 single point (8 atoms, 64 k-points): 14 s on 16 vCPUs (AMD EPYC).", "r²SCAN single point with independent-particle optics (8 atoms, 128 k-points, 81 bands, k·p interpolation between the k-points): 36 s on 4 vCPUs (AMD EPYC).", "r²SCAN single point with independent-particle optics (8 atoms, 128 k-points, 1 k-point for the optics, 23 empty bands): 14 s on 4 vCPUs (AMD EPYC).", "Together these used 7.1 vCPU-minutes."]}}